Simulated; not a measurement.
{"formula": "Bi2WO4(TeO3)2", "space_group": "C2/c", "property": "Seebeck coefficient against doping and temperature", "of": {"carriers": "electrons"}, "method": {"name": "Boltzmann equation at a constant relaxation time, on HSE06's bands with spin–orbit coupling, as our own script fitted them to its levels and r²SCAN's", "program": "The DFT code and BoltzTraP2 26.3.1", "known_error": "In our only tests with gaps over 1 eV in r²SCAN, on three oxides and TiCoSb, whose gaps reach 2.2 eV, it fell short of all 14 measured coefficients, typically by a third. Our checks add no k-points between the lines that a note describes, so a value can occasionally be off by several times what they show, above all where many bands cross near an edge, as in a supercell."}, "notes": ["Each mass is that of one parabolic band with as many electrons and the same conductivity or Seebeck coefficient.", "The values without an axis are for grains of all orientations side by side. In so low a symmetry the axes are the conductivity's principal ones, which are found anew at each doping and temperature.", "While one sign of carrier conducts, the coefficient depends on how the relaxation time changes with energy, and not on its length. The second set of values has scattering in proportion to the density of states, which in doped crystals missed measurements by more, nearly always falling short, and sometimes had the wrong sign.", "The highest power factor is sought among the dopings of 10¹⁷ to 10²¹ per cm³ that give the coefficient the carriers' own sign, and leave the Fermi level within 0.5 eV of the gap.", "Doping only moves the Fermi level in the static crystal's bands, which is crude at 10²¹ per cm³. Phonon drag and polarons are left out, and whether the crystal can be so doped or so heated isn't calculated.", "The remaining notes are on the crystal's structure and ground state.", "Without spin–orbit coupling, a wide gap in r²SCAN+rVV10 of an oxide of Bi is typically within about 10% of the measured edge of absorption.", "With spin–orbit coupling a gap in r²SCAN+rVV10 is usually too narrow, so it needn't be nearer the real one than the gap without."], "caution": "The crystal's structure or ground state is in some doubt; see the notes after the results.", "values": {"net_doping_per_cm3": [1e+18, 1e+19, 1e+20, 1e+21], "seebeck_coefficient_microvolt_per_K": {"300 K": [-582, -385, -196, -37], "600 K": [-657, -459, -262, -74], "900 K": [-697, -498, -300, -108]}, "seebeck_coefficient_with_scattering_by_density_of_states_microvolt_per_K": {"300 K": [-524, -327, -144, -11], "600 K": [-611, -413, -219, -36], "900 K": [-656, -458, -260, -67]}, "seebeck_coefficient_by_axis_microvolt_per_K": {"best conducting": {"300 K": [-584, -387, -198, -30], "600 K": [-652, -454, -256, -56], "900 K": [-683, -485, -286, -84]}, "second": {"300 K": [-586, -388, -200, -45], "600 K": [-666, -467, -271, -89], "900 K": [-709, -511, -313, -124]}, "third": {"300 K": [-562, -365, -177, -47], "600 K": [-655, -457, -263, -101], "900 K": [-714, -516, -320, -145]}}, "conductivity_over_relaxation_time_1e18_per_ohm_m_s": {"300 K": [0.023, 0.22, 2.1, 14], "600 K": [0.017, 0.17, 1.6, 11], "900 K": [0.012, 0.12, 1.2, 8.6]}, "conductivity_over_relaxation_time_by_axis_1e18_per_ohm_m_s": {"best conducting": {"300 K": [0.036, 0.36, 3.4, 23], "600 K": [0.026, 0.26, 2.5, 16], "900 K": [0.018, 0.18, 1.8, 12]}, "second": {"300 K": [0.024, 0.24, 2.3, 16], "600 K": [0.019, 0.18, 1.8, 13], "900 K": [0.014, 0.14, 1.4, 11]}, "third": {"300 K": [0.0079, 0.079, 0.7, 3.9], "600 K": [0.0053, 0.052, 0.5, 3.4], "900 K": [0.004, 0.039, 0.38, 3.0]}}, "fermi_level_above_the_conduction_band_bottom_eV": {"300 K": [-0.11, -0.05, 0.02, 0.15], "600 K": [-0.29, -0.17, -0.04, 0.13], "900 K": [-0.48, -0.3, -0.12, 0.09]}, "conductivity_mass_in_electron_masses": {"300 K": [1.2, 1.3, 1.3, 2.0], "600 K": [1.7, 1.7, 1.8, 2.6], "900 K": [2.3, 2.3, 2.4, 3.3]}, "seebeck_mass_in_electron_masses": {"300 K": [2.0, 2.0, 2.0, 1.2], "600 K": [1.8, 1.8, 1.7, 1.3], "900 K": [1.6, 1.6, 1.6, 1.3]}, "highest_power_factor_over_relaxation_time_1e10_W_per_m_K2_s": {"300 K": 8.6, "600 K": 13, "900 K": 14}, "doping_at_that_power_factor_per_cm3": {"300 K": 2e+20, "600 K": 3e+20, "900 K": 4e+20}, "seebeck_coefficient_at_that_power_factor_microvolt_per_K": {"300 K": -159, "600 K": -185, "900 K": -193}, "gap_of_these_bands_eV": 3.55}, "structure": {"cell": {"a": 12.478, "b": 5.584, "c": 12.224, "beta": 91.19}, "sites": [["Bi", "8f", 0.0921, 0.2443, 0.0463], ["W", "4e", 0, 0.8142, 0.25], ["Te", "8f", 0.1928, 0.2682, 0.3581], ["O", "8f", 0.0021, 0.0961, 0.8998], ["O", "8f", 0.0761, 0.3942, 0.4383], ["O", "8f", 0.1101, 0.3849, 0.7409], ["O", "8f", 0.1156, 0.1096, 0.2453], ["O", "8f", 0.2186, -0.0024, 0.4499]], "relaxed_in": "r²SCAN+rVV10", "starting_structure": "a calculated one from the Materials Project"}, "ground_state": {"method": "r²SCAN+rVV10", "program": "dft", "energy_above_hull_meV_per_atom": 0, "magnetic_order": "none"}, "notes_on_the_results": {"notes": ["The bands are r²SCAN's, corrected by a fit to HSE06's own levels at 34 k-points. Near the edges the fit misses a point that is left out of it by about 4 meV, on average.", "The bands have a gap of 3.55 eV, against a gap of 2.83 eV in r²SCAN with spin–orbit coupling.", "The sums count the calculated bands' states within 1.2 eV of the band edges, with BoltzTraP2's limit on the Fermi function's argument (fd._FD_XMAX) set to 60. For the second set, our script finds the mean squared velocity at each energy in bins of 0.005 meV, on up to eight randomly shifted k-meshes.", "BoltzTraP2 interpolated the bands from 813 k-points that symmetry leaves distinct, and misses further points near the edges by about 1 meV. The crystal's lattice planes lie up to 12.2 Å apart, so each k-point near a band edge was put on a line of 16 across the zone, at right angles to those planes. As a check, the sums were repeated with lines of half as many, and with a Fourier series that is smoother from one line to the next, each time with other random shifts. That changes the given tables of Seebeck coefficients and conductivities by 2% or less, with a coefficient's size taken as at least 86 μV/K and at most 500.", "The remaining notes are on the crystal's structure and ground state.", "The ground state's band edges weren't searched for again with spin–orbit coupling, so its gap with that may be too wide."]}, "run_times": {"this_property": ["r²SCAN single point (30 atoms, 24 k-points): 17 s on 4 vCPUs (AMD EPYC).", "r²SCAN single point (30 atoms, 108 k-points): 17 s on 16 vCPUs (AMD EPYC).", "r²SCAN single point with band energies, 2 runs (30 atoms, 24 k-points): 10 s (bands at 44 k-points) and 10 s (bands at 12 k-points) on 16 vCPUs (AMD EPYC).", "r²SCAN+SOC single point with band energies, 7 runs (30 atoms, 24 k-points): from 25 s (bands at 4 k-points) to 66 s (bands at 41 k-points) on 16 vCPUs (AMD EPYC), summing to 5.1 min.", "Gaussian-process model of a hybrid's correction to the bands, 3 runs: 1 to 2 s each on 4 vCPUs (AMD EPYC), summing to 4 s.", "HSE06+SOC single point with band energies, 5 runs (30 atoms, 9 k-points, bands at 6 k-points, light settings): 83 s to 1.8 min each on 32 vCPUs (AMD EPYC), summing to 7.8 min.", "r²SCAN+SOC single point with band energies, 12 runs (30 atoms, 24 k-points): from 56 s to 9.3 min (both of those: bands at 56 k-points) on 16 vCPUs (Intel Xeon), summing to 35 min.", "BoltzTraP2, band interpolation and Boltzmann transport, 3 runs (30 atoms, 16 bands): from 26 s (414 irreducible k-points) to 42 s (813 irreducible k-points) on 4 vCPUs (AMD EPYC), summing to 1.8 min.", "Together these used 15 vCPU-hours."]}}